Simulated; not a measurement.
{"material": "WGe₂ on ZnO(000-1)", "family": "contacts to zinc oxide and gallium oxide", "design": {"semiconductor": "ZnO", "face": "(000-1)", "contact": "WGe2"}, "name": "WGe₂ on ZnO(000-1)", "semiconductor": "ZnO", "semiconductor_face": "(000-1)", "contact": "WGe2", "contact_structure": "MoSi₂ type", "contact_space_group": "I4/mmm", "spin": "none, so any magnetic order is left out", "terminating_element": null, "segregated_element": null, "method": "Periodic cells of alternating semiconductor and contact, each with two interfaces and its own orientation of the contact, which takes the strain. The learned potential PET-MAD chose each cell's endings and arrangement. Our DFT code then relaxed all but the semiconductor's middle in r²SCAN (PAW, 480 eV). A barrier joins r²SCAN's Fermi level to the bulk's HSE06 band edges through the electrostatic potential in that middle, with spin–orbit coupling in the valence edge. It is the named face's, and the interface energy is the mean of that face's and the opposite one's. The interface energy is against the bulk semiconductor and the strained contact, whose strain energy is the learned potential's, at the chemical potentials given, which are in the middle of any range that is left free, and against the pure element for any added atoms. That with no reservoir has each cell at the potentials that favour it least, of those that the two crystals allow. A relaxation has settled once its forces are under 0.12 eV/Å and the next step promises under 0.03 eV, or once they are under 0.35 eV/Å and two steps have gained under 0.03 eV.", "check_against_measurements": {"summary": "This method failed its comparison with measurements on such contacts. Against published electron barriers of 28 contacts on ZnO and β-Ga₂O₃, it was 0.57 eV off (root mean square), and 0.28 eV too low on average. The difference between two contacts was 0.75 eV off, which is worse than the 0.25 eV of predicting none, as it makes barriers vary with the metal far more than measured ones do. Compounds and interface energies are unchecked. That comparison came before the search was made to favour stoichiometric faces, and a rerun of most of its cases was still worse than predicting none. The calculated gaps of ZnO and β-Ga₂O₃ are only 2.50 and 4.19 eV, against a measured 3.35 (as quoted in Allen's thesis, University of Canterbury, 2008) and 4.88 (as quoted by Mock et al., Physical Review B 96, 245205, 2017), so hole barriers are probably too low. So these values are this method's, and aren't known to be a real contact's.", "properties": {}}, "notes": ["with one cell, the barrier is that of the arrangement found, and another search could give a different one", "on this polar face the barrier is rough, as the potential's slope in the semiconductor's middle is followed in a straight line to the face", "every interface is clean and at 0 K; the search lets the outer 3 to 4 Å of each crystal mix, which for a reactive metal can take up most or all of the contact, as that may be only 11 Å thick", "the search is short and can miss the lowest arrangement, and the barriers have no image lowering or band bending", "the k-mesh is shifted to leave out the zone's centre, so states at a band's very edge aren't sampled; a negative barrier means that the Fermi level lies in the band, and its size is rough", "VASP supplied the band edges' small steps from the k-mesh to the true extrema, and the spin–orbit shift", "in choosing the cells, any more or less O than a stoichiometric face has was priced at whichever end of the semiconductor's range of chemical potentials favours it least", "the search could add or remove outer atoms, so the element that meets the contact needn't be the one that usually ends this face"], "caution": "Some of these results are doubtful; see the notes after them.", "electron_barrier_eV": -0.4, "hole_barrier_eV": 2.9, "hse06_band_gap_eV": 2.5, "interface_energy_J_per_m2": 1.46, "interface_energy_with_no_reservoir_J_per_m2": 1.46, "values_are": "means over the cells", "cells_without_a_result": 0, "barrier_standard_error_eV": 0.27, "barrier_standard_error_is": "from the 0.27 eV by which such a contact's cells usually scatter", "chemical_potentials_against_the_elements_eV": {"Zn": -1.64, "O": -1.64, "W": 0.13, "Ge": 0.13}, "cells": [{"contact_face": "(101)", "contact_strains_percent": [4.1, -4.9], "area_angstrom2": 72.7, "formula": "Ge48O72W20Zn72", "electron_barrier_eV": -0.4, "hole_barrier_eV": 2.9, "interface_energy_J_per_m2": 1.46, "rough_electron_barrier_at_the_opposite_face_eV": 0.2, "k_mesh": [4, 2, 1], "largest_force_eV_per_angstrom": 0.116, "relaxation_settled": true, "thickest_mixed_layer_angstrom": 0.0, "contact_atoms": 68, "contact_atoms_over_3.6_angstrom_from_the_semiconductors": 53, "structure_from_the_learned_potential": {"lattice_angstrom": [[6.478, 0.0, 0.0], [0.0, 11.219, 0.0], [-1.649, 2.909, 38.692]], "species": ["Ge", "Ge", "Ge", "Ge", "Ge", "W", "W", "W", "W", "W", "Ge", "Ge", "Ge", "Ge", "Ge", "Ge", "Ge", "Ge", "Ge", "Ge", "Zn", "Zn", "Zn", "Zn", "Zn", "Zn", "Zn", "Zn", "O", "O", "O", "O", "O", "O", "O", "O", "Zn", "Zn", "Zn", "Zn", "Zn", "Zn", "Zn", "Zn", "O", "O", "O", "O", "O", "O", "O", "O", "Zn", "Zn", "Zn", "Zn", "Zn", "Zn", "Zn", "Zn", "O", "O", "O", "O", "O", "O", "O", "O", "Zn", "Zn", "Zn", "Zn", "Zn", "Zn", "Zn", "Zn", "O", "O", "O", "O", "O", "O", "O", "O", "Zn", "Zn", "Zn", "Zn", "Zn", "Zn", "Zn", "Zn", "O", "O", "O", "O", "O", "O", "O", "O", "Zn", "Zn", "Zn", "Zn", "Zn", "Zn", "Zn", "Zn", "O", "O", "O", "O", "O", "O", "O", "O", "Zn", "Zn", "Zn", "Zn", "Zn", "Zn", "Zn", "Zn", "O", "O", "O", "O", "O", "O", "O", "O", "Zn", "Zn", "Zn", "Zn", "Zn", "Zn", "Zn", "Zn", "O", "O", "O", "O", "O", "O", "O", "O", "Zn", "Zn", "Zn", "Zn", "Zn", "Zn", "Zn", "Zn", "O", "O", "O", "O", "O", "O", "O", "O", "Ge", "Ge", "Ge", "Ge", "Ge", "Ge", "Ge", "Ge", "W", "W", "W", "W", "W", "Ge", "Ge", "Ge", "Ge", "Ge", "Ge", "Ge", "Ge", "Ge", "Ge", "W", "W", "W", "W", "W", "Ge", "Ge", "Ge", "Ge", "Ge", "Ge", "Ge", "Ge", "Ge", "Ge", "W", "W", "W", "W", "W", "Ge", "Ge", "Ge", "Ge", "Ge"], "cartesian_positions_angstrom": [[0.107, 11.225, -16.21], [3.992, 2.232, -16.245], [2.706, 8.968, -16.109], [1.382, 4.523, -16.14], [5.296, 6.74, -15.966], [4.184, 10.946, -15.215], [1.612, 1.928, -15.24], [0.236, 8.789, -15.208], [2.845, 6.456, -15.132], [5.47, 4.17, -15.194], [3.056, 3.822, -14.168], [1.746, 10.658, -14.154], [5.595, 1.708, -14.175], [4.389, 8.302, -13.872], [0.465, 5.528, -13.498], [1.54, 7.772, -13.224], [3.167, 1.116, -13.066], [5.67, 10.252, -13.097], [0.754, 3.045, -12.958], [4.286, 5.59, -13.034], [3.18, 0.062, -10.773], [6.44, 11.149, -10.772], [3.335, 5.598, -10.71], [1.682, 8.372, -10.84], [1.522, 2.81, -10.615], [4.885, 8.489, -10.931], [4.841, 2.8, -10.525], [0.044, 5.696, -10.734], [3.262, 9.398, -10.211], [1.52, 0.917, -10.089], [3.187, 3.709, -10.1], [4.858, 0.921, -10.103], [1.712, 6.505, -10.094], [0.061, 9.283, -10.127], [4.918, 6.664, -10.122], [6.393, 3.844, -10.038], [1.588, 0.922, -8.088], [3.252, 9.361, -8.192], [3.217, 3.748, -8.071], [0.019, 9.327, -8.144], [4.856, 0.91, -8.086], [1.655, 6.556, -8.103], [4.885, 6.598, -8.127], [6.455, 3.788, -8.033], [4.842, 2.796, -7.521], [0.017, 5.66, -7.496], [4.855, 8.455, -7.521], [3.22, -0.001, -7.532], [1.653, 8.428, -7.531], [1.596, 2.806, -7.514], [-0.014, 11.193, -7.505], [3.283, 5.619, -7.522], [0.006, 5.632, -5.502], [1.631, 8.423, -5.536], [-0.004, -0.012, -5.513], [1.613, 2.805, -5.508], [3.252, 5.62, -5.521], [4.857, 8.429, -5.531], [3.232, -0.005, -5.532], [4.852, 2.802, -5.513], [4.862, 6.561, -4.912], [6.485, 9.343, -4.914], [4.852, 0.933, -4.92], [6.47, 3.749, -4.922], [1.634, 6.555, -4.916], [3.242, 9.357, -4.912], [1.616, 0.936, -4.919], [3.235, 3.746, -4.921], [4.858, 6.545, -2.929], [6.478, 9.35, -2.929], [4.858, 0.935, -2.929], [6.478, 3.74, -2.929], [1.619, 6.545, -2.929], [3.239, 9.35, -2.929], [1.619, 0.935, -2.929], [3.239, 3.74, -2.929], [0.0, 5.61, -2.296], [1.619, 8.415, -2.296], [0.0, 0.0, -2.296], [1.619, 2.805, -2.296], [3.239, 5.61, -2.296], [4.858, 8.415, -2.296], [3.239, 0.0, -2.296], [4.858, 2.805, -2.296], [0.0, 5.61, -0.316], [1.619, 8.415, -0.316], [0.0, 0.0, -0.316], [1.619, 2.805, -0.316], [3.239, 5.61, -0.316], [4.858, 8.415, -0.316], [3.239, 0.0, -0.316], [4.858, 2.805, -0.316], [4.858, 6.545, 0.316], [6.478, 9.35, 0.316], [4.858, 0.935, 0.316], [6.478, 3.74, 0.316], [1.619, 6.545, 0.316], [3.239, 9.35, 0.316], [1.619, 0.935, 0.316], [3.239, 3.74, 0.316], [4.858, 6.545, 2.296], [6.478, 9.35, 2.296], [4.858, 0.935, 2.296], [6.478, 3.74, 2.296], [1.619, 6.545, 2.296], [3.239, 9.35, 2.296], [1.619, 0.935, 2.296], [3.239, 3.74, 2.296], [0.0, 5.61, 2.929], [1.619, 8.415, 2.929], [0.0, 0.0, 2.929], [1.619, 2.805, 2.929], [3.239, 5.61, 2.929], [4.858, 8.415, 2.929], [3.239, 0.0, 2.929], [4.858, 2.805, 2.929], [-0.002, 5.592, 4.894], [1.631, 8.411, 4.887], [0.008, 0.008, 4.895], [1.604, 2.788, 4.892], [3.224, 5.581, 4.885], [4.863, 8.417, 4.883], [3.24, 0.022, 4.888], [4.854, 2.797, 4.892], [4.843, 6.537, 5.501], [6.486, 9.353, 5.527], [4.865, 0.934, 5.581], [6.471, 3.722, 5.574], [1.618, 6.539, 5.531], [3.247, 9.371, 5.528], [1.624, 0.933, 5.604], [3.226, 3.711, 5.563], [4.801, 6.53, 7.439], [0.028, 9.349, 7.472], [3.269, 9.426, 7.468], [1.63, 6.542, 7.485], [3.198, 3.661, 7.51], [6.458, 3.695, 7.531], [4.876, 0.932, 7.534], [1.636, 0.931, 7.565], [1.67, 8.434, 8.09], [6.447, 5.613, 8.059], [4.866, 8.411, 8.081], [3.226, 5.545, 8.124], [0.008, 11.197, 8.206], [4.832, 2.791, 8.247], [3.267, 0.03, 8.275], [1.581, 2.786, 8.293], [6.334, 5.699, 9.964], [1.837, 8.507, 10.018], [4.834, 8.447, 10.002], [3.19, 5.361, 10.062], [0.024, 11.151, 10.152], [4.774, 2.786, 10.206], [3.352, 0.112, 10.254], [1.516, 2.747, 10.274], [1.644, 6.56, 10.459], [0.09, 9.215, 10.683], [4.658, 6.542, 10.668], [3.36, 9.448, 10.837], [6.361, 3.858, 10.769], [1.614, 0.849, 10.911], [5.041, 0.98, 10.984], [3.148, 3.612, 11.004], [1.384, 6.386, 12.319], [0.037, 8.542, 12.508], [4.55, 6.941, 12.597], [6.468, 4.46, 12.611], [1.37, 0.472, 12.9], [5.473, 1.22, 13.005], [3.525, 9.623, 13.005], [3.177, 3.394, 13.183], [2.229, 7.674, 14.266], [5.969, 10.015, 14.385], [3.402, 0.864, 14.395], [0.866, 2.952, 14.37], [4.715, 5.225, 14.379], [6.212, 7.309, 15.109], [2.238, 5.106, 15.085], [4.925, 2.781, 15.315], [1.011, 0.552, 15.496], [3.636, 9.545, 15.487], [5.064, 0.298, 16.406], [1.172, 9.188, 16.266], [6.435, 4.715, 16.282], [2.527, 2.529, 16.344], [3.834, 6.915, 16.277], [1.411, 6.706, 17.348], [4.01, 4.445, 17.405], [2.69, -0.038, 17.432], [5.293, 8.941, 17.403], [0.111, 2.219, 17.423], [2.888, 8.64, 18.409], [5.498, 6.423, 18.372], [4.187, 1.914, 18.441], [0.301, 10.863, 18.464], [1.608, 4.184, 18.39], [4.356, 10.517, 19.464], [0.486, 8.289, 19.433], [5.662, 3.839, 19.395], [1.764, 1.571, 19.428], [3.075, 6.071, 19.39], [0.682, 5.778, 20.44], [3.264, 3.523, 20.449], [1.951, 10.248, 20.486], [4.565, 8.002, 20.454], [5.843, 1.281, 20.45], [2.175, 7.76, 21.505], [4.769, 5.493, 21.458], [3.427, 0.982, 21.494], [6.002, 9.992, 21.555], [0.863, 3.221, 21.446]]}, "structure_relaxed_in_r2scan": {"lattice_angstrom": [[6.478, 0.0, 0.0], [0.0, 11.219, 0.0], [-1.673, 2.982, 38.654]], "species": ["Ge", "Ge", "Ge", "Ge", "Ge", "W", "W", "W", "W", "W", "Ge", "Ge", "Ge", "Ge", "Ge", "Ge", "Ge", "Ge", "Ge", "Ge", "Zn", "Zn", "Zn", "Zn", "Zn", "Zn", "Zn", "Zn", "O", "O", "O", "O", "O", "O", "O", "O", "Zn", "Zn", "Zn", "Zn", "Zn", "Zn", "Zn", "Zn", "O", "O", "O", "O", "O", "O", "O", "O", "Zn", "Zn", "Zn", "Zn", "Zn", "Zn", "Zn", "Zn", "O", "O", "O", "O", "O", "O", "O", "O", "Zn", "Zn", "Zn", "Zn", "Zn", "Zn", "Zn", "Zn", "O", "O", "O", "O", "O", "O", "O", "O", "Zn", "Zn", "Zn", "Zn", "Zn", "Zn", "Zn", "Zn", "O", "O", "O", "O", "O", "O", "O", "O", "Zn", "Zn", "Zn", "Zn", "Zn", "Zn", "Zn", "Zn", "O", "O", "O", "O", "O", "O", "O", "O", "Zn", "Zn", "Zn", "Zn", "Zn", "Zn", "Zn", "Zn", "O", "O", "O", "O", "O", "O", "O", "O", "Zn", "Zn", "Zn", "Zn", "Zn", "Zn", "Zn", "Zn", "O", "O", "O", "O", "O", "O", "O", "O", "Zn", "Zn", "Zn", "Zn", "Zn", "Zn", "Zn", "Zn", "O", "O", "O", "O", "O", "O", "O", "O", "Ge", "Ge", "Ge", "Ge", "Ge", "Ge", "Ge", "Ge", "W", "W", "W", "W", "W", "Ge", "Ge", "Ge", "Ge", "Ge", "Ge", "Ge", "Ge", "Ge", "Ge", "W", "W", "W", "W", "W", "Ge", "Ge", "Ge", "Ge", "Ge", "Ge", "Ge", "Ge", "Ge", "Ge", "W", "W", "W", "W", "W", "Ge", "Ge", "Ge", "Ge", "Ge"], "cartesian_positions_angstrom": [[0.154, 11.148, -16.162], [4.041, 2.172, -16.189], [2.74, 8.902, -16.103], [1.44, 4.444, -16.103], [5.325, 6.67, -16.021], [4.249, 10.878, -15.197], [1.655, 1.89, -15.228], [0.311, 8.694, -15.182], [2.91, 6.424, -15.156], [5.537, 4.14, -15.161], [3.132, 3.684, -14.093], [1.81, 10.578, -14.09], [5.67, 1.599, -14.105], [4.4, 8.296, -13.885], [0.446, 5.798, -13.71], [1.743, 7.812, -13.178], [3.22, 1.047, -13.09], [5.754, 10.16, -13.093], [0.679, 3.176, -13.066], [4.292, 5.506, -13.068], [3.139, 0.074, -10.798], [6.42, 11.157, -10.817], [3.341, 5.585, -10.758], [1.687, 8.378, -10.798], [1.48, 2.847, -10.733], [4.871, 8.508, -10.949], [4.814, 2.784, -10.605], [0.03, 5.716, -10.816], [3.259, 9.424, -10.177], [1.482, 0.964, -10.118], [3.161, 3.699, -10.122], [4.835, 0.916, -10.104], [1.709, 6.48, -10.108], [0.061, 9.287, -10.117], [4.908, 6.676, -10.137], [6.347, 3.862, -10.077], [1.568, 0.944, -8.142], [3.248, 9.371, -8.193], [3.202, 3.743, -8.127], [0.011, 9.331, -8.158], [4.842, 0.915, -8.122], [1.646, 6.543, -8.14], [4.878, 6.6, -8.167], [6.434, 3.794, -8.1], [4.828, 2.802, -7.514], [0.005, 5.659, -7.491], [4.849, 8.452, -7.502], [3.196, 0.016, -7.522], [1.647, 8.418, -7.524], [1.573, 2.822, -7.512], [-0.024, 11.201, -7.498], [3.278, 5.614, -7.52], [0.001, 5.632, -5.521], [1.628, 8.422, -5.55], [-0.009, -0.004, -5.528], [1.604, 2.813, -5.533], [3.249, 5.619, -5.543], [4.854, 8.431, -5.536], [3.223, 0.005, -5.546], [4.845, 2.807, -5.534], [4.856, 6.56, -4.897], [6.484, 9.347, -4.9], [4.846, 0.937, -4.904], [6.462, 3.752, -4.904], [1.631, 6.553, -4.902], [3.236, 9.363, -4.898], [1.608, 0.944, -4.902], [3.227, 3.747, -4.905], [4.858, 6.545, -2.929], [6.478, 9.35, -2.929], [4.858, 0.935, -2.929], [6.478, 3.74, -2.929], [1.619, 6.545, -2.929], [3.239, 9.35, -2.929], [1.619, 0.935, -2.929], [3.239, 3.74, -2.929], [0.0, 5.61, -2.296], [1.619, 8.415, -2.296], [0.0, 0.0, -2.296], [1.619, 2.805, -2.296], [3.239, 5.61, -2.296], [4.858, 8.415, -2.296], [3.239, 0.0, -2.296], [4.858, 2.805, -2.296], [0.0, 5.61, -0.316], [1.619, 8.415, -0.316], [0.0, 0.0, -0.316], [1.619, 2.805, -0.316], [3.239, 5.61, -0.316], [4.858, 8.415, -0.316], [3.239, 0.0, -0.316], [4.858, 2.805, -0.316], [4.858, 6.545, 0.316], [6.478, 9.35, 0.316], [4.858, 0.935, 0.316], [6.478, 3.74, 0.316], [1.619, 6.545, 0.316], [3.239, 9.35, 0.316], [1.619, 0.935, 0.316], [3.239, 3.74, 0.316], [4.858, 6.545, 2.296], [6.478, 9.35, 2.296], [4.858, 0.935, 2.296], [6.478, 3.74, 2.296], [1.619, 6.545, 2.296], [3.239, 9.35, 2.296], [1.619, 0.935, 2.296], [3.239, 3.74, 2.296], [0.0, 5.61, 2.929], [1.619, 8.415, 2.929], [0.0, 0.0, 2.929], [1.619, 2.805, 2.929], [3.239, 5.61, 2.929], [4.858, 8.415, 2.929], [3.239, 0.0, 2.929], [4.858, 2.805, 2.929], [-0.004, 5.594, 4.904], [1.634, 8.413, 4.897], [0.006, 0.009, 4.907], [1.601, 2.789, 4.902], [3.22, 5.579, 4.894], [4.861, 8.419, 4.894], [3.24, 0.026, 4.899], [4.852, 2.797, 4.904], [4.839, 6.536, 5.487], [6.486, 9.352, 5.514], [4.864, 0.935, 5.576], [6.469, 3.723, 5.565], [1.616, 6.539, 5.522], [3.247, 9.373, 5.52], [1.622, 0.934, 5.593], [3.223, 3.711, 5.556], [4.79, 6.525, 7.439], [0.034, 9.343, 7.475], [3.269, 9.437, 7.478], [1.626, 6.542, 7.492], [3.19, 3.66, 7.524], [6.448, 3.699, 7.541], [4.872, 0.937, 7.553], [1.63, 0.931, 7.577], [1.676, 8.432, 8.075], [6.439, 5.619, 8.042], [4.865, 8.406, 8.05], [3.218, 5.545, 8.115], [0.006, 11.188, 8.182], [4.825, 2.797, 8.23], [3.258, 0.036, 8.26], [1.569, 2.787, 8.28], [6.347, 5.699, 9.958], [1.838, 8.492, 10.021], [4.833, 8.434, 9.982], [3.183, 5.382, 10.074], [-0.002, 11.144, 10.147], [4.762, 2.773, 10.22], [3.348, 0.111, 10.277], [1.51, 2.751, 10.286], [1.625, 6.556, 10.456], [0.083, 9.202, 10.644], [4.669, 6.545, 10.651], [3.365, 9.437, 10.77], [6.353, 3.857, 10.738], [1.593, 0.846, 10.887], [5.018, 0.965, 10.904], [3.139, 3.627, 10.945], [1.339, 6.392, 12.348], [0.016, 8.554, 12.474], [4.58, 6.898, 12.603], [6.456, 4.44, 12.581], [1.383, 0.484, 12.867], [5.511, 1.315, 13.093], [3.627, 9.636, 13.009], [3.183, 3.379, 13.201], [2.268, 7.674, 14.211], [5.986, 10.009, 14.35], [3.396, 0.871, 14.344], [0.852, 2.952, 14.354], [4.712, 5.196, 14.387], [6.273, 7.298, 15.08], [2.258, 5.13, 15.108], [4.92, 2.791, 15.334], [0.995, 0.582, 15.457], [3.67, 9.557, 15.468], [5.056, 0.296, 16.401], [1.185, 9.207, 16.254], [6.422, 4.735, 16.281], [2.518, 2.527, 16.326], [3.854, 6.942, 16.263], [1.427, 6.709, 17.301], [4.009, 4.453, 17.384], [2.686, -0.036, 17.396], [5.304, 8.949, 17.389], [0.105, 2.234, 17.402], [2.901, 8.64, 18.403], [5.52, 6.43, 18.355], [4.194, 1.923, 18.433], [0.314, 10.882, 18.432], [1.622, 4.185, 18.376], [4.364, 10.534, 19.44], [0.483, 8.302, 19.421], [5.659, 3.849, 19.393], [1.765, 1.583, 19.418], [3.081, 6.08, 19.374], [0.694, 5.786, 20.413], [3.27, 3.536, 20.424], [1.972, 10.255, 20.438], [4.565, 8.02, 20.441], [5.852, 1.289, 20.435], [2.178, 7.755, 21.485], [4.778, 5.509, 21.454], [3.451, 0.996, 21.482], [6.036, 9.986, 21.52], [0.881, 3.24, 21.453]]}}], "notes_on_the_results": {"notes": ["at electron barriers under 0.37 eV the Fermi level is inside r²SCAN's own conduction band, whose electrons may hold the barrier up"]}, "run_times": ["structure search with the learned potential PET-MAD, 2 runs (176 to 212 atoms): 575 to 591 s each on 16 vCPUs (AMD EPYC).", "r²SCAN relaxation in our DFT code (212 atoms): 442 s on 16 vCPUs (Intel Xeon).", "r²SCAN single point in our DFT code (212 atoms): 1,753 s on 16 vCPUs (Intel Xeon)."]}